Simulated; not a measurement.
{"formula": "Cs3Al2F9", "space_group": "P6_3/mmc", "property": "band gap under pressure", "method": {"name": "r²SCAN, from cells of slightly less and more volume with the shape and atoms relaxed, at 0 K", "program": "dft", "known_error": "In our tests of r²SCAN on nine mostly stiff crystals without moments, the gap's dE/d ln V was on average 1.0 eV from the measured one and its dE/dP 7 meV per GPa, though a soft crystal's error per GPa can be many times that."}, "notes": ["The remaining notes are on the crystal's structure and ground state.", "The gap of a halide in r²SCAN is typically 25 to 35% too narrow, by our tests."], "structure": {"cell": {"a": 6.252, "c": 14.503}, "sites": [["Cs", "2c", "1/3", "2/3", 0.25], ["Cs", "4f", "1/3", "2/3", 0.5645], ["Al", "4e", 0, 0, 0.1562], ["F", "6h", 0.874, 0.748, 0.25], ["F", "12k", 0.1415, 0.283, 0.0992]], "relaxed_in": "r²SCAN", "starting_structure": "a measured one from the Crystallography Open Database"}, "values": {"gap_slope_with_pressure_meV_per_GPa": 179, "gap_slope_with_log_volume_eV": -4.59, "least_direct_gap_slope_with_log_volume_eV": -5.45, "hydrostatic_bulk_modulus_GPa": 25.6}, "ground_state": {"method": "r²SCAN", "program": "dft", "energy_above_hull_meV_per_atom": 0, "band_gap_eV": 8.02, "magnetic_order": "none"}, "notes_on_the_results": {"notes": ["With 2% less and more volume (steps of 0.02 in ln V), and the shape and atoms relaxed, the pressure changes by +0.55 and −0.48 GPa, which is a bulk modulus of 25.6 GPa. Each 1% of volume changes a by 0.24% and c by 0.52%.", "The r²SCAN gap changes by +92 meV when squeezed and by −92 meV when stretched, so dE/d ln V is −4.59 eV and dE/dP is 179.3 meV per GPa.", "The least direct gap changes by +110 meV when squeezed and by −108 meV when stretched, so its dE/d ln V is −5.45 eV and its dE/dP is 213.1 meV per GPa."]}, "run_times": {"this_property": ["r²SCAN relaxation in a fixed cell, 5 runs (28 atoms, 108 k-points): from 10 s (1 step) to 26 s (5 steps) on 16 vCPUs (AMD EPYC), summing to 86 s.", "r²SCAN single point with band energies, 3 runs (28 atoms, 32 k-points, bands at 22 k-points): 9 to 10 s each on 16 vCPUs (AMD EPYC), summing to 28 s.", "Together these used 30 vCPU-minutes."]}}